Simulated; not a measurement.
{"formula": "Zr3O3N2", "space_group": "Cm", "property": "Pockels effect", "method": {"name": "r²SCAN perturbation theory for χ⁽²⁾, the Raman tensors, the Born charges and the vibrations at Γ, in a clamped cell at 0 K and at low optical frequency", "program": "The DFT code, with our own scripts for combining those by Veithen, Gonze and Ghosez's formula", "known_error": "In our tests on ten bulk crystals with gaps over 1.5 eV in r²SCAN, a main entry was typically 16% from the measured one and 0.6 to 1.3 times it, but three or four times off against films of AlN and GaN, and other entries were rougher."}, "notes": ["r is in Voigt's notation, with x, y and z along a, b and c. Symmetry gives the entries that aren't listed, and all change sign in the inverted crystal.", "Each largest value is over all polarisations of the light and directions of the field. The field's sense, which isn't given, is the one that makes r positive, and its parts' signs follow that.", "A field E changes the refractive index n by −n³rE/2.", "The electrons' and the ions' parts are given for the six largest entries only.", "The remaining notes are on the crystal's structure and ground state.", "The gap in r²SCAN is typically 20 to 30% too narrow, by our tests."], "caution": "The crystal's structure or ground state is in some doubt; see the notes after the results.", "structure": {"cell": {"a": 10.695, "b": 4.01, "c": 10.71, "beta": 90.59}, "sites": [["Zr", "2a", 0, 0, 0], ["Zr", "2a", 0.0063, 0, 0.3839], ["Zr", "2a", 0.045, 0, 0.6924], ["Zr", "2a", 0.6716, 0, 0.193], ["Zr", "2a", 0.7194, 0, 0.5], ["Zr", "2a", 0.7266, 0, 0.8834], ["O", "2a", 0.1098, 0, 0.1952], ["O", "2a", 0.171, 0, 0.8634], ["O", "2a", 0.6166, 0, 0.7005], ["O", "2a", 0.8183, 0, 0.3289], ["O", "2a", 0.8206, 0, 0.0631], ["O", "2a", 0.9075, 0, 0.5561], ["N", "2a", 0.1601, 0, 0.5226], ["N", "2a", 0.565, 0, 0.3633], ["N", "2a", 0.5686, 0, 0.0188], ["N", "2a", 0.9092, 0, 0.8292]], "relaxed_in": "r²SCAN", "starting_structure": "a calculated one from the Materials Project"}, "values": {"largest_r_pm_per_V": 2.59, "largest_n3r_pm_per_V": 33.8, "largest_n3r_over_the_permittivity_along_the_field_pm_per_V": 1.75, "of_the_largest_r": {"light_polarised": "along b", "field": "at θ = 28° from z and φ = 0° from x", "electrons_part_pm_per_V": 0.62, "ions_part_pm_per_V": 1.97, "clamped_permittivity_along_the_field": 21.8, "vibrations_that_give_most": [{"frequency_cm-1": 316, "part_pm_per_V": 1.32, "kinetic_energy": "66% on O, 22% on Zr and 13% on N"}, {"frequency_cm-1": 328, "part_pm_per_V": 0.43, "kinetic_energy": "68% on O, 19% on Zr and 13% on N"}]}, "of_the_largest_n3r_over_the_permittivity": {"light_polarised": "at θ = 83° from z and φ = 65° from x", "field": "at θ = 66° from z and φ = 41° from x", "refractive_index": 2.339, "r_pm_per_V": 2.32, "electrons_part_pm_per_V": 0.74, "ions_part_pm_per_V": 1.58, "clamped_permittivity_along_the_field": 17.0, "vibrations_that_give_most": [{"frequency_cm-1": 316, "part_pm_per_V": 0.65, "kinetic_energy": "66% on O, 22% on Zr and 13% on N"}]}, "r_pm_per_V": {"r23": -2.3, "r53": 2.15, "r31": 1.51, "r62": -1.45, "r11": -1.34, "r42": -1.33, "r21": -1.2, "r51": -0.38, "r13": 0.28, "r33": 0.23}, "electrons_parts_pm_per_V": {"r23": -0.43, "r53": 0.85, "r31": 0.83, "r62": -0.56, "r11": -0.44, "r42": -0.46}, "ions_parts_pm_per_V": {"r23": -1.87, "r53": 1.29, "r31": 0.68, "r62": -0.9, "r11": -0.9, "r42": -0.88}, "refractive_indices_for_light_polarised": {"at θ = 51° from z and φ = 0° from x": 2.27, "at θ = 39° from z and φ = 180° from x": 2.344, "along b": 2.353}}, "ground_state": {"method": "r²SCAN", "program": "dft", "energy_above_hull_meV_per_atom": 37, "magnetic_order": "none"}, "notes_on_the_results": {"notes": ["The electrons' response keeps r²SCAN's own gap, which is about 3.3 eV on its k-mesh, though a mesh can miss the band edges. The cell is clamped, as above its acoustic resonances, so the part that a piezoelectric strain adds is left out.", "The product n³r is largest for about the same light and field as r.", "The remaining notes are on the crystal's structure and ground state.", "Another structure of this formula, one from the Materials Project in space group Cm too but with its atoms arranged differently, lies 34 meV per atom below the crystal."]}, "run_times": {"this_property": ["r²SCAN DFPT Raman tensors and χ⁽²⁾ with their ground state (16 atoms, 12 k-points, 96-point k-mesh for the density and further k-points of its own for the field's response): 96 s on 16 vCPUs (AMD EPYC).", "r²SCAN DFPT Γ-point phonons, permittivity and Born charges with their ground state (16 atoms, 48 k-points, further k-points of its own for the field's response): 50 s on 16 vCPUs (AMD EPYC).", "Together these used 39 vCPU-minutes."]}}